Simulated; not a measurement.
{"material": "Tl(0001) on ReB₂(10−10) (rhenium diboride structure)", "family": "metal films on borides", "design": {"metal": "Tl(0001)", "substrate": "ReB2(10-10)"}, "interface": "Tl(0001) on ReB₂(10−10) (rhenium diboride structure)", "metal_structure": "hcp", "model": "A clean film on a clean face, at 0 K. It is strained to a common cell with at least six of its atoms to a layer, and never to a smaller one or a multiple of that, even where the two lattices match, so it usually meets the face at many different sites. The work of adhesion is the work to part them, or twice the metal's surface energy if that is less. The contact angle follows from it by the Young–Dupré equation.", "method": "r²SCAN+rVV10 with PAW at 450 eV, in the DFT code. The learned potential PET-MAD searched for the face's reconstruction and the film's placing, and DFT relaxed the lowest that it found, with the ceramic's lower half held and the film's outer layers rigid. There is no dipole correction. Each material's crystal and surface energy, and an insulator's band edges, were calculated once beforehand, and aren't among this design's timed runs.", "check_against_measurements": {"summary": "The work of adhesion was compared with published wetting, mostly read at second hand (Samsonov 1973, Passerone 2006 and 2007, and others). Nearly all is of liquid drops, whose works were divided by 0.78, the median ratio of the liquids' measured tensions to the calculated surface energies. On 18 pairs, changes were 1.21 J/m² off, against 1.36 for predicting none. All 18 were calculated to wet fully, though 13 were measured at over 90°, perhaps on oxidised faces. Each value is then twice the metal's surface energy, whatever the substrate. With one disputed pair, Cu on TiB₂, the method is no better than predicting no change. The height is unchecked. Those pairs are all on TiB₂, ZrB₂ and HfB₂, so the other borides are unchecked, as are films of Sb, Bi and compounds.", "properties": {"work of adhesion": {"bar": "missed, with an error in a change of 1.21 J/m² where at most 0.45 was allowed, and 55% of signs right where 80% were needed", "least_change_taken_as_resolved": "1.3 J/m²"}}}, "known_limit": "The work to part is the strained film's, while the metal's surface energy is the unstrained one. The contact angle, the cap on the work of adhesion and any interface energy therefore mix the two, and may be biased where the strain changes the film's area by over 5%, as it does in this cell. The size of that bias wasn't calculated.", "work_of_adhesion_J_per_m2": 0.94, "work_to_part_J_per_m2": 2.16, "work_to_part_before_sides_relax_J_per_m2": 2.28, "work_to_part_by_PET_MAD_J_per_m2": 1.61, "given_back_as_sides_relax_J_per_m2": {"film": 0.05, "ceramic": 0.07}, "contact_angle_degrees": 0, "metal_surface_energy_J_per_m2": 0.47, "ceramic_surface_energy_mean_of_both_faces_J_per_m2": 3.74, "first_layer_above_highest_ceramic_atom_angstrom": 2.4, "first_layer_to_nearest_ceramic_atom": {"Tl–Re": {"least_angstrom": 2.97, "mean_angstrom": 3.15, "film_atoms": 9, "film_atoms_near_the_least": 7, "near_means_within_angstrom": 0.35}, "Tl–B": {"least_angstrom": 2.76, "mean_angstrom": 3.02, "film_atoms": 9, "film_atoms_near_the_least": 6, "near_means_within_angstrom": 0.35}}, "in_the_top_angstrom_of_a_cell_of_the_bare_face": "2 Re and 4 B", "area_angstrom2": 86.4, "film_principal_strains": [-0.0411, -0.0501], "angle_as_laid_between_film_shortest_in_plane_bond_and_face_shortest_repeat_degrees": 29.8, "k_mesh": [5, 2, 1], "crystals": ["ReB₂ is indexed in P63/mmc, with a = 2.897 Å, c = 7.457 Å, as DFT relaxed it. It started from the Crystallography Open Database's entry 2310090, which PET-MAD relaxed first."], "structure_relaxed_by_PET_MAD": {"cell_angstrom": [[-5.794, 0.0, 0.0], [-2.897, -14.914, 0.0], [0.0, 0.0, 30.447]], "elements": ["Re", "Re", "Re", "Re", "B", "B", "B", "B", "B", "B", "B", "B", "Re", "Re", "Re", "Re", "B", "B", "B", "B", "B", "B", "B", "B", "Re", "Re", "Re", "Re", "B", "B", "B", "B", "B", "B", "B", "B", "Re", "Re", "Re", "Re", "B", "B", "B", "B", "B", "B", "B", "B", "Re", "Re", "Re", "Re", "B", "B", "B", "B", "B", "B", "B", "B", "Re", "Re", "Re", "Re", "B", "B", "B", "B", "B", "B", "B", "B", "Re", "Re", "Re", "Re", "B", "B", "B", "B", "B", "B", "B", "B", "Re", "Re", "Re", "Re", "B", "B", "B", "B", "B", "B", "B", "B", "Tl", "Tl", "Tl", "Tl", "Tl", "Tl", "Tl", "Tl", "Tl", "Tl", "Tl", "Tl", "Tl", "Tl", "Tl", "Tl", "Tl", "Tl", "Tl", "Tl", "Tl", "Tl", "Tl", "Tl", "Tl", "Tl", "Tl", "Tl", "Tl", "Tl", "Tl", "Tl", "Tl", "Tl", "Tl", "Tl"], "positions_angstrom": [[-5.793, -5.593, 5.502], [-2.896, -5.593, 5.502], [-5.793, -13.05, 5.502], [-2.896, -13.05, 5.502], [-5.793, -3.385, 5.5], [-2.896, -3.385, 5.5], [-5.793, -10.842, 5.5], [-2.896, -10.842, 5.5], [-5.793, -0.344, 5.502], [-2.896, -0.344, 5.502], [-5.793, -7.801, 5.502], [-2.896, -7.801, 5.502], [-4.345, -1.865, 6.213], [-1.448, -1.865, 6.213], [-4.345, -9.322, 6.213], [-7.242, -9.322, 6.213], [-4.345, -4.083, 6.113], [-1.447, -4.083, 6.113], [-4.345, -11.54, 6.113], [-7.242, -11.54, 6.113], [-4.345, -7.103, 6.113], [-1.447, -7.103, 6.113], [-4.345, -14.56, 6.113], [-7.242, -14.56, 6.113], [-4.346, -5.593, 7.865], [-1.448, -5.593, 7.865], [-4.346, -13.05, 7.865], [-7.243, -13.05, 7.865], [-4.346, -3.378, 7.872], [-1.448, -3.378, 7.872], [-4.346, -10.835, 7.872], [-7.243, -10.835, 7.872], [-4.346, -0.35, 7.872], [-1.448, -0.35, 7.872], [-4.346, -7.807, 7.872], [-7.243, -7.807, 7.872], [-5.794, -1.864, 8.704], [-2.897, -1.864, 8.704], [-5.794, -9.321, 8.704], [-2.897, -9.321, 8.704], [-5.794, -4.087, 8.704], [-2.897, -4.087, 8.704], [-5.794, -11.544, 8.704], [-2.897, -11.544, 8.704], [-5.794, -7.098, 8.704], [-2.897, -7.098, 8.704], [-5.794, -14.555, 8.704], [-2.897, -14.555, 8.704], [-5.792, -5.595, 10.406], [-2.895, -5.595, 10.406], [-5.792, -13.052, 10.404], [-2.894, -13.052, 10.404], [-5.794, -3.37, 10.385], [-2.895, -3.37, 10.385], [-5.793, -10.826, 10.386], [-2.897, -10.826, 10.387], [-5.794, -0.36, 10.385], [-2.895, -0.36, 10.385], [-5.793, -7.818, 10.387], [-2.896, -7.818, 10.387], [-4.344, -1.868, 11.22], [-1.447, -1.868, 11.23], [-4.344, -9.325, 11.228], [-7.241, -9.324, 11.227], [-4.345, -4.078, 11.208], [-1.447, -4.077, 11.212], [-4.345, -11.534, 11.214], [-7.242, -11.533, 11.211], [-4.345, -7.112, 11.213], [-1.447, -7.11, 11.214], [-4.345, -14.568, 11.211], [-7.242, -14.567, 11.207], [-4.342, -5.602, 12.892], [-1.445, -5.591, 12.893], [-4.342, -13.059, 12.89], [-7.239, -13.049, 12.889], [-4.343, -3.378, 12.906], [-1.446, -3.37, 12.925], [-4.344, -10.836, 12.924], [-7.24, -10.827, 12.922], [-4.343, -0.357, 12.904], [-1.446, -0.364, 12.926], [-4.343, -7.823, 12.926], [-7.241, -7.814, 12.922], [-5.782, -1.868, 13.668], [-2.902, -1.868, 13.671], [-5.791, -9.328, 13.676], [-2.893, -9.326, 13.676], [-5.793, -4.064, 13.614], [-2.893, -4.064, 13.614], [-5.788, -11.524, 13.63], [-2.899, -11.523, 13.625], [-5.796, -7.131, 13.625], [-2.89, -7.13, 13.629], [-5.79, -14.588, 13.614], [-2.896, -14.588, 13.612], [-1.428, -5.208, 15.963], [-4.332, -3.454, 16.018], [-1.431, -1.836, 16.244], [-1.421, -8.489, 16.144], [-4.324, -6.791, 16.047], [-1.422, -11.769, 16.042], [-4.315, -10.064, 16.189], [-7.226, -15.132, 16.003], [-4.32, -13.369, 15.964], [-4.316, -5.141, 19.272], [-1.416, -3.502, 19.154], [-4.316, -1.839, 19.281], [-4.329, -8.455, 19.312], [-1.424, -6.838, 19.016], [-4.321, -11.756, 19.042], [-7.226, -10.132, 19.301], [-4.313, -15.09, 19.137], [-7.213, -13.449, 19.273], [-2.497, -5.175, 22.188], [-5.394, -3.518, 22.188], [-2.497, -1.86, 22.188], [-2.497, -8.489, 22.188], [-5.394, -6.832, 22.188], [-2.497, -11.803, 22.188], [-5.394, -10.146, 22.188], [-8.292, -15.117, 22.188], [-5.394, -13.46, 22.188], [-4.429, -5.175, 24.946], [-1.531, -3.518, 24.946], [-4.429, -1.86, 24.946], [-4.429, -8.489, 24.946], [-1.531, -6.832, 24.946], [-4.429, -11.803, 24.946], [-7.326, -10.146, 24.946], [-4.429, -15.117, 24.946], [-7.326, -13.46, 24.946]]}, "structure_relaxed_by_DFT": {"cell_angstrom": [[-5.794, 0.0, 0.0], [-2.897, -14.914, 0.0], [0.0, 0.0, 30.447]], "elements": ["Re", "Re", "Re", "Re", "B", "B", "B", "B", "B", "B", "B", "B", "Re", "Re", "Re", "Re", "B", "B", "B", "B", "B", "B", "B", "B", "Re", "Re", "Re", "Re", "B", "B", "B", "B", "B", "B", "B", "B", "Re", "Re", "Re", "Re", "B", "B", "B", "B", "B", "B", "B", "B", "Re", "Re", "Re", "Re", "B", "B", "B", "B", "B", "B", "B", "B", "Re", "Re", "Re", "Re", "B", "B", "B", "B", "B", "B", "B", "B", "Re", "Re", "Re", "Re", "B", "B", "B", "B", "B", "B", "B", "B", "Re", "Re", "Re", "Re", "B", "B", "B", "B", "B", "B", "B", "B", "Tl", "Tl", "Tl", "Tl", "Tl", "Tl", "Tl", "Tl", "Tl", "Tl", "Tl", "Tl", "Tl", "Tl", "Tl", "Tl", "Tl", "Tl", "Tl", "Tl", "Tl", "Tl", "Tl", "Tl", "Tl", "Tl", "Tl", "Tl", "Tl", "Tl", "Tl", "Tl", "Tl", "Tl", "Tl", "Tl"], "positions_angstrom": [[-5.793, -5.593, 5.502], [-2.896, -5.593, 5.502], [-5.793, -13.05, 5.502], [-2.896, -13.05, 5.502], [-5.793, -3.385, 5.5], [-2.896, -3.385, 5.5], [-5.793, -10.842, 5.5], [-2.896, -10.842, 5.5], [-5.793, -0.344, 5.502], [-2.896, -0.344, 5.502], [-5.793, -7.801, 5.502], [-2.896, -7.801, 5.502], [-4.345, -1.865, 6.213], [-1.448, -1.865, 6.213], [-4.345, -9.322, 6.213], [-7.242, -9.322, 6.213], [-4.345, -4.083, 6.113], [-1.447, -4.083, 6.113], [-4.345, -11.54, 6.113], [-7.242, -11.54, 6.113], [-4.345, -7.103, 6.113], [-1.447, -7.103, 6.113], [-4.345, -14.56, 6.113], [-7.242, -14.56, 6.113], [-4.346, -5.593, 7.865], [-1.448, -5.593, 7.865], [-4.346, -13.05, 7.865], [-7.243, -13.05, 7.865], [-4.346, -3.378, 7.872], [-1.448, -3.378, 7.872], [-4.346, -10.835, 7.872], [-7.243, -10.835, 7.872], [-4.346, -0.35, 7.872], [-1.448, -0.35, 7.872], [-4.346, -7.807, 7.872], [-7.243, -7.807, 7.872], [-5.794, -1.864, 8.704], [-2.897, -1.864, 8.704], [-5.794, -9.321, 8.704], [-2.897, -9.321, 8.704], [-5.794, -4.087, 8.704], [-2.897, -4.087, 8.704], [-5.794, -11.544, 8.704], [-2.897, -11.544, 8.704], [-5.794, -7.098, 8.704], [-2.897, -7.098, 8.704], [-5.794, -14.555, 8.704], [-2.897, -14.555, 8.704], [-5.795, -5.593, 10.418], [-2.896, -5.593, 10.418], [-5.794, -13.049, 10.417], [-2.898, -13.049, 10.418], [-5.796, -3.369, 10.385], [-2.895, -3.369, 10.385], [-5.795, -10.825, 10.386], [-2.898, -10.825, 10.386], [-5.796, -0.36, 10.385], [-2.895, -0.36, 10.385], [-5.794, -7.817, 10.386], [-2.897, -7.817, 10.386], [-4.345, -1.864, 11.224], [-1.448, -1.864, 11.24], [-4.346, -9.321, 11.235], [-7.244, -9.321, 11.233], [-4.345, -4.082, 11.216], [-1.448, -4.078, 11.224], [-4.345, -11.537, 11.225], [-7.243, -11.536, 11.218], [-4.346, -7.106, 11.22], [-1.449, -7.105, 11.225], [-4.346, -14.564, 11.224], [-7.243, -14.561, 11.215], [-4.346, -5.595, 12.901], [-1.448, -5.586, 12.906], [-4.346, -13.055, 12.904], [-7.244, -13.047, 12.899], [-4.346, -3.363, 12.912], [-1.449, -3.358, 12.946], [-4.346, -10.822, 12.942], [-7.244, -10.812, 12.922], [-4.346, -0.366, 12.91], [-1.448, -0.369, 12.945], [-4.347, -7.83, 12.925], [-7.244, -7.818, 12.939], [-5.783, -1.863, 13.659], [-2.908, -1.863, 13.662], [-5.797, -9.322, 13.662], [-2.897, -9.32, 13.663], [-5.79, -4.066, 13.613], [-2.901, -4.066, 13.613], [-5.796, -11.524, 13.611], [-2.896, -11.524, 13.612], [-5.795, -7.119, 13.615], [-2.899, -7.118, 13.614], [-5.799, -14.575, 13.612], [-2.893, -14.576, 13.615], [-1.418, -5.099, 15.987], [-4.323, -3.456, 15.999], [-1.422, -1.818, 16.261], [-1.425, -8.384, 16.163], [-4.324, -6.867, 15.988], [-1.426, -11.66, 15.974], [-4.324, -10.142, 16.203], [-7.218, -15.106, 15.992], [-4.316, -13.444, 15.974], [-4.327, -5.146, 19.148], [-1.426, -3.518, 19.158], [-4.312, -1.845, 19.158], [-4.315, -8.466, 19.212], [-1.425, -6.824, 19.081], [-4.31, -11.786, 19.068], [-7.206, -10.138, 19.193], [-4.312, -15.09, 19.128], [-7.214, -13.456, 19.163], [-2.501, -5.17, 22.078], [-5.398, -3.513, 22.078], [-2.501, -1.856, 22.078], [-2.501, -8.484, 22.078], [-5.398, -6.827, 22.078], [-2.501, -11.799, 22.078], [-5.398, -10.142, 22.078], [-8.296, -15.113, 22.078], [-5.398, -13.456, 22.078], [-4.433, -5.17, 24.836], [-1.535, -3.513, 24.836], [-4.433, -1.856, 24.836], [-4.433, -8.484, 24.836], [-1.535, -6.827, 24.836], [-4.433, -11.799, 24.836], [-7.33, -10.142, 24.836], [-4.433, -15.113, 24.836], [-7.33, -13.456, 24.836]]}, "work_of_adhesion_is_capped": "The calculated work to part is larger than the metal's own work of cohesion, so the work of adhesion is the latter. The work to part is the interface's, and a margin of under about 0.1 J/m² doesn't settle which would break first.", "run_times": ["search of a film's placings with PET-MAD (132 atoms): 102 s on 16 vCPUs (AMD EPYC).", "r²SCAN+rVV10 relaxation of a slab, 5 runs (36 to 132 atoms): 44 to 304 s each on 16 vCPUs (Intel Xeon)."]}